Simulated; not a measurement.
{"material": "amorphous Y₀.₇Ti₀.₃O₁.₆₅ on GaN", "family": "amorphous insulators on GaN and silicon carbide", "design": {"channel": "GaN", "host": "Y", "guest": "Ti", "share": 0.3, "nitrogen": 0}, "what": "one cell of amorphous Y₀.₇Ti₀.₃O₁.₆₅", "formula": "Ti11Y26O61", "method": "Quenched from the melt with the learned potential PET-MAD, which also gave the vibrations, and relaxed with its cell in r²SCAN (our DFT code). The gap with vibrations is from one snapshot, so its difference from the gap at rest is noisy. A gap is at Γ. It passes over one filled level for every 20 anions, and up to as many empty ones that are spread over fewer than ten atoms. The optical permittivity is from r²SCAN in VASP.", "check_against_measurements": {"summary": "Barriers for holes were compared with 18 photoemission values from three groups, mostly of simple oxides on GaN. A change of insulator within one group's values was 0.63 eV off, against 1.03 eV for predicting no change, but among the metal oxides alone it was hardly better than predicting no change. Barriers for electrons failed the same check (1.6 eV off, no better than no change), and oxynitrides, the interface's own dipole and the other properties are unchecked.", "properties": {"barrier for holes": {"bar": "missed, with an error in a change of 0.63 eV, where 0.5 was allowed and predicting no change gives 1.03", "least_change_taken_as_resolved": "0.65 eV"}}, "failed": {"barrier for electrons": "an error in a change of 1.63 eV, against a bar of 0.50 and 1.60 for predicting no change"}}, "known_limit": "Against 12 measured cases on GaN and SiC, ten of this method's conduction edges were within about 0.8 eV, as often high as low. MgO's was about 3 eV too low, and that of an oxide of Al and Ti 1.5 eV too high. So a change in the barrier for electrons between insulators was no better than predicting none.", "caveats": ["By our own rule, a cell is partly crystallised if its cations' strongest Bragg peak is over half a perfect crystal's. Glassy ones have 0.15 to 0.4 of it, and some lie between.", "The hybrid's gaps of these glasses can miss those of real films by about 2 eV either way. Silica's is 9.9 eV against a measured 8.9 (Afanas'ev and Stesmans, 2000), and MgO's barriers on GaN are 2.3 eV for holes and 0.1 for electrons, against a measured 1.2 and 2.8 (Supardan and colleagues, 2019)."], "quench_ps": 14.4, "partly_crystallised": false, "density_g_cm3": 4.565, "optical_permittivity_zz": 4.003, "gap_ev": {"r2scan": 3.778, "hse06": 4.982, "dielectric_dependent_pbe0": 5.745, "dielectric_dependent_pbe0_with_vibrations": 5.352}, "cations": {"Ti": {"anions_around": 5.091, "median_bond_angstrom": 1.903}, "Y": {"anions_around": 6.615, "median_bond_angstrom": 2.301}}, "largest_force_left_ev_angstrom": 0.029, "structure_from_learned_potential": {"lattice_angstrom": [[11.176, 0.0, 0.0], [0.0, 11.176, 0.0], [0.0, 0.0, 11.176]], "sites_fractional": [["Ti", 0.0542, 0.3932, 0.1945], ["Ti", 0.7374, 0.2489, 0.4816], ["Ti", 0.0054, 0.1592, 0.3712], ["Y", 0.2547, 0.7659, 0.8713], ["Y", 0.3062, 0.4886, 0.0569], ["O", 0.3893, 0.5986, 0.8997], ["O", 0.4172, 0.3435, 0.1582], ["Y", 0.4356, 0.644, 0.322], ["O", 0.491, 0.1147, 0.1917], ["O", 0.3129, 0.5067, 0.4741], ["O", 0.5978, 0.1669, 0.4056], ["O", 0.2217, 0.8274, 0.0559], ["O", 0.9366, 0.8718, 0.0149], ["Ti", 0.4936, 0.1476, 0.557], ["O", 0.1293, 0.8891, 0.7742], ["O", 0.9455, 0.6169, 0.7272], ["O", 0.112, 0.3833, 0.822], ["O", 0.0697, 0.1954, 0.5219], ["Y", 0.5096, 0.2196, 0.9998], ["O", 0.4223, 0.1018, 0.6963], ["Y", 0.5751, 0.3116, 0.2694], ["O", 0.5756, 0.2993, 0.5962], ["Ti", 0.0839, 0.5371, 0.7687], ["O", 0.8763, 0.8652, 0.7571], ["Y", 0.345, 0.6749, 0.5964], ["O", 0.6553, 0.0781, 0.6224], ["Y", 0.1125, 0.6411, 0.3434], ["Y", 0.1769, 0.3573, 0.477], ["O", 0.6152, 0.0809, 0.8967], ["O", 0.3703, 0.2711, 0.5017], ["O", 0.4334, 0.8518, 0.2928], ["O", 0.666, 0.8465, 0.6477], ["O", 0.343, 0.1192, 0.0098], ["O", 0.9043, 0.9265, 0.5394], ["O", 0.1742, 0.3294, 0.0891], ["Y", 0.2032, 0.2291, 0.917], ["Y", 0.5906, 0.9827, 0.3001], ["O", 0.0109, 0.7618, 0.2294], ["O", 0.5897, 0.8718, 0.1188], ["O", 0.6, 0.3478, 0.876], ["Y", 0.9902, 0.2703, 0.7029], ["O", 0.1483, 0.2574, 0.3127], ["O", 0.1265, 0.1338, 0.7648], ["O", 0.8508, 0.1169, 0.9979], ["Y", 0.3896, 0.9371, 0.0998], ["Y", 0.291, 0.1941, 0.1957], ["Y", 0.7391, 0.9445, 0.0135], ["Y", 0.9958, 0.0069, 0.8692], ["O", 0.8674, 0.0992, 0.7346], ["O", 0.2533, 0.998, 0.2534], ["Ti", 0.8198, 0.1762, 0.1399], ["O", 0.4486, 0.5036, 0.6719], ["O", 0.18, 0.6503, 0.6909], ["O", 0.8514, 0.3352, 0.8407], ["O", 0.3745, 0.3612, 0.9092], ["O", 0.7058, 0.8263, 0.3848], ["Y", 0.2434, 0.0081, 0.6572], ["Y", 0.8978, 0.8591, 0.3582], ["Y", 0.7049, 0.2259, 0.7646], ["O", 0.6949, 0.2894, 0.1116], ["O", 0.619, 0.5687, 0.8697], ["O", 0.0512, 0.4406, 0.6071], ["O", 0.8496, 0.145, 0.4284], ["O", 0.9455, 0.2443, 0.2229], ["Ti", 0.3031, 0.9137, 0.3875], ["Y", 0.7676, 0.6904, 0.7881], ["Y", 0.7727, 0.4375, 0.973], ["Y", 0.542, 0.7085, 0.9952], ["O", 0.8193, 0.3236, 0.6048], ["O", 0.1235, 0.6114, 0.9172], ["O", 0.015, 0.011, 0.3114], ["O", 0.6608, 0.8232, 0.8829], ["O", 0.9374, 0.4587, 0.1059], ["O", 0.1024, 0.0848, 0.0137], ["O", 0.7615, 0.0373, 0.2039], ["O", 0.9665, 0.6931, 0.4649], ["O", 0.4057, 0.018, 0.4703], ["Y", 0.0859, 0.9387, 0.1359], ["Ti", 0.4561, 0.4131, 0.5251], ["Ti", 0.483, 0.4729, 0.8319], ["Y", 0.9923, 0.6606, 0.0536], ["O", 0.1791, 0.9079, 0.5062], ["O", 0.4508, 0.6033, 0.1388], ["O", 0.7421, 0.6199, 0.583], ["O", 0.0317, 0.4578, 0.3623], ["O", 0.5247, 0.4624, 0.3886], ["O", 0.4256, 0.8526, 0.9283], ["Y", 0.0254, 0.7874, 0.6357], ["Ti", 0.8014, 0.9724, 0.6506], ["O", 0.2766, 0.7324, 0.4034], ["Ti", 0.6617, 0.7442, 0.521], ["O", 0.7496, 0.3697, 0.3817], ["Y", 0.8867, 0.4986, 0.511], ["Y", 0.5275, 0.9379, 0.7787], ["O", 0.5127, 0.6969, 0.4959], ["O", 0.365, 0.8428, 0.6974], ["O", 0.8256, 0.6265, 0.9664], ["O", 0.1525, 0.5444, 0.1773]]}, "structure_after_r2scan": {"lattice_angstrom": [[11.159, 0.053, -0.117], [0.053, 10.793, 0.219], [-0.117, 0.219, 11.524]], "sites_fractional": [["Ti", 0.0577, 0.3884, 0.1959], ["Ti", 0.7439, 0.2452, 0.4782], ["Ti", 0.0222, 0.1506, 0.3777], ["Y", 0.258, 0.7664, 0.8636], ["Y", 0.3009, 0.4991, 0.0569], ["O", 0.3914, 0.6013, 0.9033], ["O", 0.4162, 0.3675, 0.1686], ["Y", 0.4311, 0.6449, 0.3213], ["O", 0.5014, 0.1348, 0.1987], ["O", 0.3111, 0.5172, 0.4743], ["O", 0.6053, 0.1611, 0.4088], ["O", 0.2034, 0.8275, 0.0464], ["O", 0.9325, 0.8722, 0.0086], ["Ti", 0.4933, 0.1515, 0.5512], ["O", 0.1279, 0.8875, 0.7611], ["O", 0.9458, 0.6122, 0.7207], ["O", 0.1068, 0.3774, 0.8257], ["O", 0.0957, 0.1719, 0.526], ["Y", 0.5158, 0.2171, 0.005], ["O", 0.4231, 0.1038, 0.6863], ["Y", 0.5762, 0.3198, 0.2736], ["O", 0.5802, 0.3025, 0.5883], ["Ti", 0.0847, 0.5362, 0.7734], ["O", 0.8794, 0.8543, 0.7542], ["Y", 0.3228, 0.7051, 0.5796], ["O", 0.6555, 0.0751, 0.6267], ["Y", 0.1028, 0.6426, 0.3339], ["Y", 0.1813, 0.3585, 0.4794], ["O", 0.6147, 0.083, 0.8972], ["O", 0.3752, 0.2798, 0.5013], ["O", 0.4355, 0.8611, 0.2979], ["O", 0.6622, 0.8376, 0.6541], ["O", 0.3459, 0.1155, 0.0261], ["O", 0.8928, 0.925, 0.5391], ["O", 0.1768, 0.3272, 0.0927], ["Y", 0.2043, 0.2247, 0.924], ["Y", 0.5946, 0.9816, 0.2918], ["O", 0.9904, 0.7636, 0.2238], ["O", 0.5876, 0.8774, 0.1174], ["O", 0.6002, 0.3427, 0.8745], ["Y", 0.9919, 0.2672, 0.7052], ["O", 0.1592, 0.2556, 0.3188], ["O", 0.1346, 0.1335, 0.7686], ["O", 0.8426, 0.1317, 0.0139], ["Y", 0.377, 0.92, 0.1004], ["Y", 0.3021, 0.2014, 0.2013], ["Y", 0.7383, 0.949, 0.0132], ["Y", 0.0022, 0.9941, 0.8616], ["O", 0.8669, 0.0943, 0.739], ["O", 0.2496, 0.9983, 0.2425], ["Ti", 0.8217, 0.176, 0.1544], ["O", 0.4466, 0.4997, 0.6785], ["O", 0.1841, 0.646, 0.6949], ["O", 0.8499, 0.3373, 0.8289], ["O", 0.3764, 0.3598, 0.9198], ["O", 0.6974, 0.8221, 0.3916], ["Y", 0.239, 0.0199, 0.6453], ["Y", 0.887, 0.8626, 0.358], ["Y", 0.7017, 0.23, 0.7569], ["O", 0.6946, 0.2947, 0.1222], ["O", 0.6188, 0.5675, 0.8764], ["O", 0.0546, 0.4334, 0.6039], ["O", 0.8643, 0.1494, 0.4243], ["O", 0.9611, 0.2292, 0.2234], ["Ti", 0.3007, 0.9178, 0.3788], ["Y", 0.7656, 0.6838, 0.7866], ["Y", 0.7791, 0.4256, 0.9697], ["Y", 0.5445, 0.7086, 0.9954], ["O", 0.8227, 0.3171, 0.5999], ["O", 0.1263, 0.6082, 0.9164], ["O", 0.0317, 0.9973, 0.3264], ["O", 0.6655, 0.8245, 0.886], ["O", 0.9377, 0.4482, 0.1053], ["O", 0.0922, 0.0845, 0.0043], ["O", 0.7776, 0.0195, 0.2135], ["O", 0.9669, 0.693, 0.4615], ["O", 0.39, 0.0292, 0.4649], ["Y", 0.0743, 0.9439, 0.1355], ["Ti", 0.4584, 0.4269, 0.5292], ["Ti", 0.4804, 0.4728, 0.8351], ["Y", 0.9956, 0.6627, 0.0487], ["O", 0.1965, 0.8779, 0.5192], ["O", 0.4277, 0.64, 0.1373], ["O", 0.7378, 0.6115, 0.5818], ["O", 0.0305, 0.4523, 0.3607], ["O", 0.527, 0.4721, 0.3926], ["O", 0.4231, 0.8574, 0.9297], ["Y", 0.0232, 0.7844, 0.63], ["Ti", 0.7981, 0.9669, 0.654], ["O", 0.2677, 0.7376, 0.3746], ["Ti", 0.6512, 0.7413, 0.5268], ["O", 0.7521, 0.3747, 0.3815], ["Y", 0.888, 0.4979, 0.5089], ["Y", 0.5275, 0.9394, 0.7799], ["O", 0.4993, 0.7002, 0.4994], ["O", 0.3664, 0.8465, 0.7035], ["O", 0.836, 0.6172, 0.9559], ["O", 0.1461, 0.5471, 0.1748]]}, "run_times": ["r²SCAN and HSE06 on the channel's crystal in our DFT code (4 atoms): 11 s on 16 vCPUs (Intel Xeon).", "melt, quench and vibrations of the glass with PET-MAD, 6 runs (98 atoms): 1,587 to 1,662 s each on 4 vCPUs (AMD EPYC).", "r²SCAN relaxation of the glass in our DFT code, 6 runs (98 atoms): 84 to 285 s each on 16 vCPUs (AMD EPYC).", "levels of the glass in our DFT code, once with HSE06 and twice with dielectric-dependent PBE0, 6 runs (98 atoms): 215 to 351 s each on 16 vCPUs (AMD EPYC).", "melt and quench of the insulator on the channel with PET-MAD, 10 runs (283 atoms): 830 to 1,742 s each on 16 vCPUs (AMD EPYC, Intel Xeon).", "r²SCAN relaxation of the stack in our DFT code, 10 runs (373 atoms): 442 to 1,007 s each on 16 vCPUs (AMD EPYC, Intel Xeon)."]}